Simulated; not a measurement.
{"formula": "AgBiS2", "space_group": "R-3m", "property": "effective masses", "method": {"name": "r²SCAN without spin–orbit coupling or phonons, as the bare bands' conductivity masses, averaged over each edge's carriers at 300 K", "program": "The DFT code and BoltzTraP2 26.3.1", "known_error": "Without spin–orbit coupling, masses in compounds of Tl, Pb, Bi, Po or At can be far off, and in our tests on two lead chalcogenides were about four times the measured ones or more."}, "notes": ["A carrier's mass is the harmonic mean over directions.", "The distance to the next band is the least at one k-point, among the states within 0.1 eV of the edge.", "Spin–orbit coupling on its heavy atoms can change the masses markedly.", "Coordinates of k are in the reciprocal axes of the conventional cell.", "The remaining notes are on the crystal's structure and ground state.", "A measured crystal that otherwise matches it is reported with a distortion to a lower symmetry, which the calculated one lacks.", "r²SCAN puts Cu's and Ag's filled d levels too high, so such a compound's gap is typically 0.6 to 1.1 eV too narrow, and can close.", "With spin–orbit coupling a gap in r²SCAN is usually too narrow, so it needn't be nearer the real one than the gap without."], "caution": "Some of these results are doubtful; see the notes after them.", "structure": {"cell": {"a": 4.027, "c": 19.013}, "sites": [["Ag", "3a", 0, 0, 0], ["Bi", "3b", 0, 0, 0.5], ["S", "6c", 0, 0, 0.2525]], "relaxed_in": "r²SCAN", "starting_structure": "a calculated one from the Materials Project"}, "values": {"electron_mass_mₑ": 0.27, "electron_masses_by_direction_mₑ": {"in the ab plane": 0.19, "along c": 2.1}, "electron_density_of_states_mass_mₑ": 0.41, "effective_density_of_conduction_states_at_300_K_per_cm3": 6.6e+18, "conduction_bottom_at": "zone-boundary point k = (0, 0, 1.5)", "distance_to_the_next_conduction_band_eV": 1.52, "hole_mass_mₑ": 0.33, "hole_masses_by_direction_mₑ": {"in the ab plane": 0.32, "along c": 0.37}, "hole_density_of_states_mass_mₑ": 1.8, "effective_density_of_valence_states_at_300_K_per_cm3": 5.8e+19, "valence_top_at": "near k = (0.22, 0.22, 0)", "distance_to_the_next_valence_band_eV": 0.59}, "ground_state": {"method": "r²SCAN", "program": "dft", "energy_above_hull_meV_per_atom": 10, "magnetic_order": "none"}, "notes_on_the_results": {"notes": ["With spin–orbit coupling the conduction bottom is at Γ, so the electrons' masses may differ from these.", "The remaining notes are on the crystal's structure and ground state.", "The crystal lies 10 meV per atom above another structure of this formula, one from our own calculations in space group P3_121."]}, "run_times": {"this_property": ["r²SCAN single point with band energies, 6 runs (4 atoms, 256 k-points): from 2 s (bands at 1 k-point) to 11 s (bands at 320 k-points) on 4 vCPUs, summing to 40 s.", "BoltzTraP2, band interpolation and Boltzmann transport (4 atoms, 2 bands, 579 irreducible k-points): 12 s on 4 vCPUs (AMD EPYC).", "Together these used 3.5 vCPU-minutes."]}}